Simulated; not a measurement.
{"material": "amorphous Zn₄₈Al₂₆In₁₉Sn₇ oxide", "family": "amorphous oxide semiconductors", "design": {"base": "Zn", "second": "In", "second_percent": 19, "third": "Al", "third_percent": 26, "fourth": "Sn", "fourth_percent": 7}, "nominal_atomic_percent": {"Al": 11.33, "In": 8.28, "O": 56.43, "Sn": 3.05, "Zn": 20.92}, "method": "One cell of this glass, which learned potentials quenched from the melt and DFT then relaxed. One cell's values scatter about the glass's. Springs kept the hot anions from pairing. So fast a quench leaves more disorder than a real glass has, and the composition may really crystallise or unmix. VASP then calculated the cells in r²SCAN+rVV10 at one k-point, without spin. A cell counts as relaxed if no force is over 0.15 eV/Å. A learned potential proposes how the ions follow a strain or a field, and directions in which it slides are pinned. That can leave one cell's modulus a fifth too high. The moduli are Voigt's averages, an upper bound. Neighbours are counted within 1.32 times the cation's usual distance to its three nearest anions, and their means are over the cations. The mean bond length averages each kind of bond's median. The formation energy is from the elements' crystals and molecules, whose runs had their own cutoff and k-meshes, with no correction. The electrons' responses are plain r²SCAN's. The spectrum is of independent electrons on a finer mesh, with the empty bands raised by HSE06's shift. Tauc's line is fitted where α is 30,000 to 200,000 per cm, and no gap is given where it ends well below the cells' lowest transitions. The index is at 633 nm, from ε∞ in a finite field, with that spectrum's dispersion.", "check_against_measurements": {"summary": "Against measurements on dense films and bulk glasses of oxides and oxynitrides, this method's mean error, and its root-mean-square error in a change, were: density 1% low and 5% (45 cases); Young's modulus 18% low and 21% (29 cases); index 1% high and 3% (34 cases); dielectric constant κ 3% low and 37% (76 cases); Tauc gap 13% low and 23% (31 cases, and 1 with no value). Over amorphous materials of all sorts, they were 1% high and 2% for 50 bond lengths, and 1% high and 13% for 53 coordination numbers. No formation energy or thermal conductivity was compared.", "properties": {"density": {"bar": "met", "least_change_taken_as_resolved": "12%"}, "Young's modulus": {"bar": "missed, with an error in a change of 21% (23% among films), against a bar of 11% and 64% for predicting no change", "least_change_taken_as_resolved": "26%"}, "refractive index": {"bar": "missed, with an error in a change of 4.1% among films, against a bar of 3.5% and 19% for predicting no change", "least_change_taken_as_resolved": "7%"}, "dielectric constant κ": {"bar": "missed, with an error in a change of 37% (45% among films), against a bar of 15% and 90% for predicting no change", "least_change_taken_as_resolved": "57%"}, "mean bond length": {"bar": "missed, with an error in a change of 2.7% among films, against a bar of 2% and 22% for predicting no change", "least_change_taken_as_resolved": "4%"}, "mean coordination number": {"bar": "missed, with an error in a change of 13% (15% among films), against a bar of 10% and 69% for predicting no change", "least_change_taken_as_resolved": "17%"}}}, "atoms_in_the_cell": {"Al": 12, "In": 8, "O": 58, "Sn": 3, "Zn": 22}, "density_g_per_cm3": 5.154, "youngs_modulus_gpa": 93.865, "mean_coordination": 4.622, "mean_bond_length_angstrom": 1.979, "formation_energy_ev_per_atom": -2.065, "bulk_modulus_gpa": 79.736, "shear_modulus_gpa": 35.997, "failures": [], "structure_from_the_learned_potential": {"cubic_cell_side_angstrom": 10.879, "positions_angstrom": {"Al": [[4.252, 0.874, 7.841], [3.926, 3.712, 8.129], [4.25, 8.988, 9.52], [4.062, 10.826, 4.449], [2.259, 7.025, 10.547], [0.178, 10.297, 6.108], [5.718, 1.952, 5.461], [3.155, 6.347, 7.821], [8.301, 6.032, 3.155], [7.328, 8.836, 10.532], [4.064, 4.141, 0.236], [2.621, 5.192, 4.934]], "In": [[3.475, 1.45, 1.918], [5.684, 8.194, 4.081], [6.61, 0.13, 2.652], [7.538, 0.173, 7.937], [6.351, 7.44, 7.617], [10.791, 4.431, 4.585], [6.569, 3.231, 2.487], [6.756, 3.364, 8.6]], "O": [[8.431, 2.044, 8.309], [1.626, 8.698, 3.171], [6.877, 9.335, 6.984], [7.612, 9.964, 1.147], [0.347, 2.828, 8.746], [1.404, 5.716, 3.757], [8.226, 4.592, 2.019], [10.519, 10.638, 4.478], [4.538, 5.298, 7.421], [0.982, 0.868, 6.734], [5.795, 1.169, 8.691], [1.904, 7.159, 8.83], [9.498, 10.387, 6.947], [9.556, 2.001, 0.311], [4.258, 7.838, 8.138], [3.087, 2.111, 8.202], [2.188, 10.735, 1.407], [8.471, 7.577, 0.418], [2.957, 5.51, 0.136], [7.429, 9.411, 3.831], [2.484, 0.769, 3.894], [4.253, 4.818, 4.447], [4.709, 9.985, 2.915], [0.023, 3.01, 3.045], [9.898, 7.489, 8.722], [2.58, 6.524, 6.115], [4.916, 3.75, 9.624], [2.451, 4.676, 8.499], [8.372, 10.047, 9.624], [8.843, 5.252, 4.6], [6.644, 7.372, 9.613], [10.678, 4.733, 0.135], [10.757, 5.489, 6.65], [7.212, 5.056, 7.295], [7.201, 0.996, 5.798], [0.481, 10.524, 9.526], [3.919, 7.375, 3.164], [3.903, 9.252, 5.296], [6.655, 6.602, 3.0], [9.692, 3.042, 5.85], [3.294, 8.428, 0.011], [5.295, 3.041, 6.888], [4.246, 0.866, 6.06], [5.145, 4.348, 1.582], [5.105, 1.405, 3.837], [7.974, 1.761, 2.881], [7.955, 4.226, 10.056], [6.08, 6.884, 5.665], [1.13, 8.867, 6.461], [6.587, 3.436, 4.669], [10.385, 10.044, 1.57], [0.838, 7.545, 0.593], [5.514, 1.502, 1.241], [9.607, 7.168, 2.865], [5.692, 9.642, 10.242], [1.882, 3.71, 5.627], [2.839, 2.881, 0.56], [3.529, 10.311, 8.539]], "Sn": [[5.745, 4.912, 5.82], [9.823, 3.498, 1.528], [0.868, 10.539, 2.978]], "Zn": [[1.459, 1.096, 8.761], [9.181, 0.157, 0.338], [10.094, 1.797, 7.232], [0.613, 7.075, 2.571], [9.526, 3.169, 9.614], [2.222, 1.835, 5.614], [2.996, 9.135, 7.041], [3.391, 8.844, 1.946], [0.995, 9.57, 0.189], [1.519, 4.068, 10.298], [8.916, 4.998, 6.529], [0.957, 4.111, 7.412], [7.634, 5.987, 10.476], [8.829, 8.747, 2.173], [5.723, 0.628, 10.514], [8.445, 2.213, 4.711], [0.427, 7.202, 7.426], [8.044, 9.977, 5.514], [2.553, 7.899, 4.678], [10.011, 9.378, 8.714], [4.835, 5.794, 2.742], [10.152, 6.812, 10.517]]}}, "structure_relaxed_by_dft": {"cubic_cell_side_angstrom": 10.85, "positions_angstrom": {"Al": [[4.244, 0.878, 7.832], [3.923, 3.711, 8.098], [4.226, 8.967, 9.502], [4.046, 10.803, 4.434], [2.236, 7.009, 10.519], [0.182, 10.271, 6.08], [5.705, 1.943, 5.451], [3.146, 6.336, 7.797], [8.274, 6.028, 3.151], [7.299, 8.795, 10.516], [4.059, 4.141, 0.225], [2.625, 5.182, 4.905]], "In": [[3.464, 1.459, 1.914], [5.657, 8.173, 4.089], [6.599, 0.14, 2.655], [7.517, 0.161, 7.907], [6.345, 7.386, 7.632], [10.768, 4.404, 4.563], [6.554, 3.237, 2.485], [6.745, 3.342, 8.582]], "O": [[8.417, 2.03, 8.285], [1.605, 8.712, 3.154], [6.874, 9.275, 6.973], [7.57, 9.952, 1.137], [0.365, 2.828, 8.733], [1.405, 5.698, 3.729], [8.203, 4.604, 1.993], [10.472, 10.635, 4.465], [4.536, 5.297, 7.39], [0.996, 0.851, 6.723], [5.787, 1.165, 8.675], [1.889, 7.152, 8.8], [9.479, 10.342, 6.925], [9.567, 1.984, 0.294], [4.243, 7.819, 8.124], [3.079, 2.118, 8.174], [2.168, 10.742, 1.383], [8.45, 7.554, 0.438], [2.958, 5.511, 0.136], [7.409, 9.383, 3.821], [2.474, 0.776, 3.885], [4.256, 4.803, 4.42], [4.691, 9.973, 2.901], [0.046, 2.982, 3.023], [9.845, 7.442, 8.673], [2.577, 6.509, 6.09], [4.908, 3.748, 9.589], [2.455, 4.679, 8.476], [8.339, 9.999, 9.591], [8.807, 5.211, 4.583], [6.599, 7.313, 9.636], [10.645, 4.716, 0.138], [10.738, 5.472, 6.607], [7.201, 5.037, 7.292], [7.18, 0.975, 5.784], [0.467, 10.486, 9.491], [3.894, 7.364, 3.168], [3.898, 9.231, 5.281], [6.628, 6.597, 2.982], [9.688, 3.02, 5.83], [3.26, 8.42, 0.017], [5.279, 3.035, 6.865], [4.235, 0.859, 6.052], [5.156, 4.359, 1.554], [5.09, 1.41, 3.831], [7.975, 1.772, 2.861], [7.919, 4.189, 10.06], [6.09, 6.872, 5.66], [1.135, 8.834, 6.402], [6.579, 3.418, 4.655], [10.342, 10.02, 1.559], [0.814, 7.522, 0.587], [5.505, 1.522, 1.247], [9.582, 7.167, 2.906], [5.674, 9.607, 10.209], [1.895, 3.702, 5.603], [2.836, 2.883, 0.551], [3.506, 10.296, 8.53]], "Sn": [[5.748, 4.905, 5.793], [9.785, 3.473, 1.525], [0.844, 10.555, 2.954]], "Zn": [[1.463, 1.082, 8.748], [9.147, 0.156, 0.309], [10.083, 1.787, 7.221], [0.609, 7.066, 2.562], [9.512, 3.185, 9.579], [2.24, 1.832, 5.614], [2.995, 9.111, 7.025], [3.367, 8.829, 1.947], [0.998, 9.548, 0.189], [1.51, 4.038, 10.269], [8.898, 4.986, 6.521], [0.967, 4.1, 7.388], [7.575, 5.934, 10.565], [8.806, 8.738, 2.175], [5.733, 0.617, 10.507], [8.428, 2.188, 4.707], [0.423, 7.182, 7.385], [8.058, 9.903, 5.503], [2.5, 7.902, 4.674], [9.974, 9.33, 8.689], [4.8, 5.794, 2.706], [10.104, 6.779, 10.475]]}}, "run_times": ["melt and quench on the learned potential PET-MAD-S 1.6 (with VASP's single points, to correct its pressure), 6 runs (101 to 103 atoms): 2,302 to 3,863 s each on 16 vCPUs (AMD EPYC, Intel Xeon).", "r²SCAN+rVV10 relaxation in VASP, 6 runs (101 to 103 atoms): 586 to 2,829 s each on 16 vCPUs (AMD EPYC, Intel Xeon).", "r²SCAN response to a field in VASP, 4 runs (101 atoms): 1,697 to 3,398 s each on 16 vCPUs (AMD EPYC, Intel Xeon).", "r²SCAN+rVV10 force constants in VASP, 4 runs (101 atoms): 1,720 to 3,073 s each on 16 vCPUs (AMD EPYC, Intel Xeon).", "r²SCAN+rVV10 elastic constants in VASP, 6 runs (101 to 103 atoms): 2,044 to 6,464 s each on 16 vCPUs (AMD EPYC, Intel Xeon).", "HSE06 levels in VASP, 4 runs (101 atoms): 247 to 363 s each on 16 vCPUs (AMD EPYC, Intel Xeon).", "r²SCAN optical spectrum in VASP, 4 runs (101 atoms): 1,389 to 2,105 s each on 16 vCPUs (AMD EPYC, Intel Xeon)."]}